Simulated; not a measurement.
{"formula": "Cu2Fe5(PO4)6", "space_group": "P-1", "property": "Bader charges", "method": {"name": "r²SCAN+U (U = 2.5 eV on Fe), with Bader's analysis of the density", "program": "our DFT code", "known_error": "In our tests on over 100 crystals, our DFT code's and VASP's mean charges of an element differed by 0.01 e in the median, and by about 0.3 e at most, in perchlorates, where our DFT code's match a calculation with all the electrons."}, "notes": ["Sites are numbered by element in the order of the structure's list, and are given only where an element's atoms differ by 0.05 e or more.", "A Bader charge is not an oxidation state: in a salt it's usually smaller, and in an alloy it also counts how the atoms share the space.", "Our own script averages the atoms' charges, and gives any maximum of the density on a bond between two like atoms of a non-metal or metalloid to those atoms.", "The remaining notes are on the crystal's structure and ground state.", "r²SCAN+U can choose the wrong magnetic order, or give one to a crystal that really has none."], "caution": "The crystal's structure or ground state is in some doubt; see the notes after the results.", "structure": {"cell": {"a": 6.272, "b": 7.966, "c": 9.339, "alpha": 105.63, "beta": 107.71, "gamma": 100.96}, "sites": [["Cu", "2i", 0.2561, 0.8056, 0.2671], ["Fe", "1a", 0, 0, 0], ["Fe", "2i", 0.0488, 0.7219, 0.5253], ["Fe", "2i", 0.3851, 0.4522, 0.1182], ["P", "2i", 0.0936, 0.5926, 0.8315], ["P", "2i", 0.2357, 0.1472, 0.7729], ["P", "2i", 0.4004, 0.2284, 0.3727], ["O", "2i", 0.0215, 0.1926, 0.669], ["O", "2i", 0.0679, 0.5501, 0.654], ["O", "2i", 0.1138, 0.7862, 0.9178], ["O", "2i", 0.1229, 0.5357, 0.1629], ["O", "2i", 0.2081, 0.9471, 0.7076], ["O", "2i", 0.2358, 0.1998, 0.946], ["O", "2i", 0.2482, 0.274, 0.4677], ["O", "2i", 0.2798, 0.0371, 0.2393], ["O", "2i", 0.3104, 0.5363, 0.9144], ["O", "2i", 0.3625, 0.759, 0.5062], ["O", "2i", 0.4394, 0.3637, 0.2871], ["O", "2i", 0.4663, 0.2603, 0.7731]], "relaxed_in": "r²SCAN+U (U = 2.5 eV on Fe)", "starting_structure": "a calculated one from the Materials Project"}, "values": {"mean_charges_e": {"Cu": 1.29, "Fe": 1.95, "P": 3.89, "O": -1.49}, "charges_of_unlike_sites_e": {"Fe1": 1.61, "Fe2": 2.05, "Fe3": 2.02, "O1": -1.46, "O2": -1.5, "O3": -1.54, "O4": -1.47, "O5": -1.5, "O6": -1.5, "O7": -1.48, "O8": -1.47, "O9": -1.5, "O10": -1.5, "O11": -1.46, "O12": -1.47}, "mean_basin_volumes_Å3": {"Cu": 10.4, "Fe": 8.1, "P": 2.8, "O": 13.7}}, "ground_state": {"method": "r²SCAN+U", "program": "our DFT code", "energy_above_hull_meV_per_atom": 0, "magnetic_order": "antiferromagnetic"}, "notes_on_the_results": {"notes": ["The remaining notes are on the crystal's structure and ground state.", "The crystal has moments on Cu, which has no U, and in our tests on such compounds the gap in r²SCAN+U was typically a third of HSE06's."]}, "run_times": {"this_property": ["Our DFT code, r²SCAN+U single point with Bader charges (74 atoms, 48 k-points, spin-polarised): 5.4 min on 16 vCPUs (AMD EPYC)."]}}